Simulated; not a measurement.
{"formula": "Mg2P2Se6", "space_group": "R-3", "property": "effective masses", "method": {"name": "r²SCAN+rVV10 without spin–orbit coupling or phonons, as the bare bands' conductivity masses, averaged over each edge's carriers at 300 K", "program": "The DFT code and BoltzTraP2 26.3.1", "known_error": "In our tests against HSE06 with spin–orbit coupling, r²SCAN's mean masses were 8% off for the electrons of 12 semiconductors and 13% off for the holes of nine, which were mostly too light."}, "notes": ["A carrier's mass is the harmonic mean over directions.", "The distance to the next band is the least at one k-point, among the states within 0.1 eV of the edge.", "Values are capped at 50 mₑ. A heavier mass is only rough, and the interpolation's noise can make it far too light.", "Coordinates of k are in the reciprocal axes of the conventional cell.", "The remaining notes are on the crystal's structure and ground state.", "The gap in r²SCAN+rVV10 is typically 20 to 30% too narrow, by our tests."], "structure": {"cell": {"a": 6.394, "c": 20.234}, "sites": [["Mg", "6c", 0, 0, 0.1677], ["P", "6c", 0, 0, 0.4451], ["Se", "18f", 0.0016, 0.3384, 0.2514]], "relaxed_in": "r²SCAN+rVV10", "starting_structure": "a measured one from the Crystallography Open Database"}, "values": {"electron_mass_mₑ": 0.66, "electron_masses_by_direction_mₑ": {"in the ab plane": 0.44, "along c": "over 50"}, "electron_density_of_states_mass_mₑ": 3.0, "effective_density_of_conduction_states_at_300_K_per_cm3": 1.3e+20, "conduction_bottom_at": "near k = (0.66, −0.33, 0.53)", "distance_to_the_next_conduction_band_eV": 0.13, "hole_mass_mₑ": 0.97, "hole_masses_by_direction_mₑ": {"in the ab plane": 0.65, "along c": "over 50"}, "hole_density_of_states_mass_mₑ": 3.9, "effective_density_of_valence_states_at_300_K_per_cm3": 2e+20, "valence_top_at": "near k = (0.66, −0.33, 0.53)", "distance_to_the_next_valence_band_eV": 0.29}, "ground_state": {"method": "r²SCAN+rVV10", "program": "dft", "energy_above_hull_meV_per_atom": 0, "magnetic_order": "none"}, "notes_on_the_results": {"notes": ["Electrons, whose edge lies at a point near k = (0.66, −0.33, 0.53): 0.44 mₑ in the ab plane and 100 along c, with a harmonic mean of 0.66. Their density-of-states mass, with all bands and valleys, is 2.98 mₑ. At the edge's own wavevector, the next band lies 0.17 eV higher. Among the states within 0.1 eV of the edge, that vertical distance falls to about 0.13 eV.", "Holes, whose edge lies at a point near k = (0.66, −0.33, 0.53): 0.65 mₑ in the ab plane and 140 along c, with a harmonic mean of 0.97. Their density-of-states mass, with all bands and valleys, is 3.94 mₑ. At the edge's own wavevector, the next band lies 0.48 eV lower. Among the states within 0.1 eV of the edge, that vertical distance falls to about 0.29 eV."]}, "run_times": {"this_property": ["r²SCAN+rVV10 single point with band energies, 2 runs (10 atoms, 50 k-points): 11 s (bands at 2 k-points) and 14 s (bands at 43 k-points) on 4 vCPUs (AMD EPYC).", "r²SCAN+rVV10 single point with band energies, 4 runs (10 atoms, 50 k-points): from 12 s (bands at 235 k-points) to 26 s (bands at 320 k-points) on 16 vCPUs (AMD EPYC), summing to 65 s.", "BoltzTraP2, band interpolation and Boltzmann transport (10 atoms, 6 bands, 511 irreducible k-points): 7 s on 4 vCPUs (Intel Xeon).", "Together these used 19 vCPU-minutes."]}}